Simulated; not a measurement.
{"formula": "Rb2U2O7", "space_group": "P2_1/c", "property": "phonon spectrum", "method": {"name": "harmonic phonons by finite displacements in r²SCAN", "program": "The DFT code for the forces and phonopy 4.13 for the interpolation, with our own scripts for the force constants and sums", "known_error": "In our tests of r²SCAN on insulators without moments, the highest optical frequency at Γ, without any longitudinal shift, was typically 1.3% from the measured one (91 crystals) and the entropy at 298 K 1.2% (62), with nine in ten within about 6 and 4%, but one soft polar mode was 30% too low."}, "notes": ["The force constants are from frozen waves at 8 distinct wavevectors, on a superlattice that is at least 13 Å across.", "The LO–TO splitting is from Born charges and ε∞ found by perturbation theory with r²SCAN.", "The optical frequencies at Γ are without the shift of the longitudinal modes.", "The sums over the modes are given whether or not the crystal survives to each temperature, and leave out anharmonicity and thermal expansion.", "An instability between the calculated wavevectors could be missed, as could a weak one to a uniform strain.", "The Debye temperature is that of a Debye spectrum with the same mean frequency, and can lie far from the usual one, which rests on the sound waves.", "The dispersion's lines are in the reciprocal axes of the conventional cell, and run from Γ up to the wave that doubles the primitive cell. A point with * is interpolated, which is least sure for the lowest branches, and can make a real mode imaginary. At ζ = 0 the longitudinal modes have their shift for that direction.", "Wavevectors q are in the reciprocal axes of the conventional cell.", "The vibrations are calculated without spin–orbit coupling, which can shift them with such heavy atoms.", "The remaining notes are on the crystal's structure and ground state.", "A real form can lie above another if it is made at high pressure or temperature. DFT can also misrank two forms, as r²SCAN puts rutile above anatase, and hcp Co above bcc.", "Where empty 5f levels set the gap, that in r²SCAN can be far narrower than a hybrid functional's, and we haven't tested it against measurement.", "With spin–orbit coupling a gap in r²SCAN is usually too narrow, so it needn't be nearer the real one than the gap without."], "caution": "Some of these results are doubtful; see the notes after them.", "values": {"has_imaginary_modes": null, "highest_frequency_cm-1": 875, "optical_frequencies_at_gamma_cm-1": [30, 53, 54, 65, 66, 72, 73, 82, 83, 84, 84, 94, 102, 102, 105, 111, 112, 126, 130, 147, 150, 150, 155, 164, 168, 183, 186, 202, 224, 230, 241, 257, 261, 267, 269, 273, 278, 279, 294, 305, 308, 310, 313, 315, 324, 347, 350, 358, 360, 364, 402, 454, 535, 535, 546, 740, 750, 753, 754, 755, 755, 759, 775], "highest_longitudinal_frequency_at_gamma_cm-1": 873, "frequencies_at_zone_boundary_cm-1": {"q = (0, 1/2, 1/2)": [13, 13, 46, 46, 58, 58, 66, 66, 71, 71, 81, 81, 91, 91, 97, 97, 102, 102, 104, 104, 126, 126, 150, 150, 155, 155, 177, 177, 191, 191, 200, 200, 231, 231, 261, 261, 265, 265, 274, 274, 292, 292, 296, 296, 328, 328, 328, 328, 350, 350, 356, 356, 439, 439, 487, 487, 572, 572, 728, 728, 764, 764, 767, 767, 775, 775], "q = (0, 1/2, 0)": [15, 15, 45, 45, 61, 61, 68, 68, 75, 75, 82, 82, 84, 84, 94, 94, 104, 104, 122, 122, 123, 123, 142, 142, 161, 161, 174, 174, 178, 178, 199, 199, 242, 242, 264, 264, 273, 273, 276, 276, 292, 292, 297, 297, 316, 316, 334, 334, 335, 335, 382, 382, 401, 401, 529, 529, 565, 565, 747, 747, 754, 754, 754, 754, 764, 764], "q = (1/2, 1/2, 1/2)": [16, 16, 48, 48, 50, 50, 67, 67, 70, 70, 75, 75, 83, 83, 103, 103, 112, 112, 112, 112, 128, 128, 149, 149, 154, 154, 178, 178, 192, 192, 200, 200, 232, 232, 259, 259, 265, 265, 274, 274, 288, 288, 289, 289, 329, 329, 335, 335, 350, 350, 354, 354, 438, 438, 476, 476, 554, 554, 728, 728, 769, 769, 778, 778, 782, 782], "q = (1/2, 0, 0)": [25, 41, 41, 48, 50, 60, 62, 66, 68, 75, 75, 77, 83, 84, 99, 100, 103, 103, 106, 118, 126, 140, 149, 152, 152, 154, 164, 169, 184, 187, 201, 223, 230, 240, 259, 261, 268, 271, 272, 273, 281, 294, 299, 307, 314, 316, 320, 324, 342, 350, 358, 360, 364, 402, 454, 525, 531, 534, 739, 751, 755, 760, 763, 764, 777, 875], "q = (0, 0, 1/2)": [29, 29, 40, 40, 45, 45, 69, 69, 82, 82, 86, 86, 94, 94, 96, 96, 101, 101, 114, 114, 117, 117, 136, 136, 143, 143, 181, 181, 190, 190, 223, 223, 236, 236, 257, 257, 262, 262, 264, 264, 289, 289, 308, 308, 314, 314, 326, 326, 335, 335, 384, 384, 420, 420, 503, 503, 570, 570, 729, 729, 760, 760, 770, 770, 778, 778], "q = (1/2, 1/2, 0)": [30, 30, 40, 40, 46, 46, 68, 68, 73, 73, 84, 84, 86, 86, 102, 102, 104, 104, 114, 114, 125, 125, 148, 148, 162, 162, 174, 174, 179, 179, 201, 201, 241, 241, 264, 264, 271, 271, 272, 272, 290, 290, 303, 303, 316, 316, 329, 329, 335, 335, 382, 382, 396, 396, 485, 485, 539, 539, 742, 742, 754, 754, 759, 759, 823, 823], "q = (1/2, 0, 1/2)": [52, 52, 54, 54, 61, 61, 67, 67, 69, 69, 80, 80, 86, 86, 96, 96, 103, 103, 116, 116, 123, 123, 132, 132, 143, 143, 180, 180, 189, 189, 224, 224, 237, 237, 257, 257, 263, 263, 264, 264, 285, 285, 299, 299, 314, 314, 330, 330, 339, 339, 383, 383, 416, 416, 494, 494, 549, 549, 730, 730, 754, 754, 774, 774, 804, 804]}, "dispersion_cm-1": {"(ζ, 0, 0)": {"ζ = 0": [0, 0, 0, 30, 53, 54, 65, 66, 72, 73, 82, 83, 84, 90, 96, 102, 102, 105, 112, 126, 130, 133, 147, 150, 150, 155, 164, 168, 183, 186, 202, 224, 230, 241, 257, 261, 267, 269, 273, 278, 279, 294, 305, 309, 310, 313, 315, 324, 347, 350, 358, 360, 364, 402, 454, 535, 535, 546, 740, 750, 753, 755, 755, 756, 775, 875], "ζ = 1/4*": [25, 26, 36, 36, 53, 53, 61, 66, 67, 75, 78, 78, 89, 91, 93, 95, 105, 107, 108, 125, 129, 135, 149, 151, 151, 155, 163, 168, 184, 186, 202, 224, 230, 240, 258, 261, 267, 269, 274, 275, 281, 294, 301, 308, 309, 317, 319, 324, 344, 350, 359, 359, 364, 402, 454, 529, 534, 540, 739, 751, 754, 754, 759, 761, 776, 875], "ζ = 1/2": [25, 41, 41, 48, 50, 60, 62, 66, 68, 75, 75, 77, 83, 84, 99, 100, 103, 103, 106, 118, 126, 140, 149, 152, 152, 154, 164, 169, 184, 187, 201, 223, 230, 240, 259, 261, 268, 271, 272, 273, 281, 294, 299, 307, 314, 316, 320, 324, 342, 350, 358, 360, 364, 402, 454, 525, 531, 534, 739, 751, 755, 760, 763, 764, 777, 875]}, "(0, ζ, 0)": {"ζ = 0": [0, 0, 0, 43, 53, 54, 65, 66, 73, 76, 82, 83, 84, 84, 94, 102, 103, 105, 111, 112, 126, 130, 147, 150, 150, 164, 164, 172, 183, 186, 202, 224, 230, 241, 261, 267, 269, 273, 278, 279, 280, 294, 305, 308, 312, 313, 315, 324, 349, 350, 358, 360, 396, 454, 512, 535, 546, 580, 740, 751, 753, 754, 755, 755, 759, 775], "ζ = 1/4*": [17, 19, 26, 42, 56, 60, 65, 65, 77, 77, 78, 81, 83, 90, 92, 92, 101, 106, 116, 119, 128, 133, 141, 146, 148, 161, 173, 178, 181, 183, 191, 216, 237, 241, 262, 266, 270, 274, 276, 279, 286, 288, 305, 305, 313, 316, 320, 327, 343, 345, 368, 372, 392, 435, 520, 533, 552, 576, 742, 750, 753, 754, 754, 755, 760, 771], "ζ = 1/2": [15, 15, 45, 45, 61, 61, 68, 68, 75, 75, 82, 82, 84, 84, 94, 94, 104, 104, 122, 122, 123, 123, 142, 142, 161, 161, 174, 174, 178, 178, 199, 199, 242, 242, 264, 264, 273, 273, 276, 276, 292, 292, 297, 297, 316, 316, 334, 334, 335, 335, 382, 382, 401, 401, 529, 529, 565, 565, 747, 747, 754, 754, 754, 754, 764, 764]}, "(0, 0, ζ)": {"ζ = 0": [0, 0, 0, 30, 53, 54, 65, 66, 72, 73, 82, 83, 84, 86, 95, 102, 102, 105, 111, 112, 126, 130, 147, 150, 150, 155, 164, 168, 183, 188, 202, 224, 230, 241, 257, 261, 269, 273, 277, 279, 291, 294, 305, 310, 310, 313, 315, 324, 347, 358, 360, 364, 402, 454, 482, 535, 535, 602, 740, 750, 753, 754, 755, 755, 775, 782], "ζ = 1/4*": [23, 26, 44, 45, 52, 58, 65, 65, 69, 70, 81, 85, 86, 90, 94, 94, 103, 108, 108, 114, 119, 124, 138, 142, 150, 156, 170, 180, 182, 191, 218, 224, 228, 232, 258, 260, 265, 270, 277, 279, 283, 292, 296, 310, 313, 317, 323, 325, 334, 347, 374, 379, 406, 440, 491, 517, 551, 592, 733, 742, 755, 757, 757, 768, 778, 782], "ζ = 1/2": [29, 29, 40, 40, 45, 45, 69, 69, 82, 82, 86, 86, 94, 94, 96, 96, 101, 101, 114, 114, 117, 117, 136, 136, 143, 143, 181, 181, 190, 190, 223, 223, 236, 236, 257, 257, 262, 262, 264, 264, 289, 289, 308, 308, 314, 314, 326, 326, 335, 335, 384, 384, 420, 420, 503, 503, 570, 570, 729, 729, 760, 760, 770, 770, 778, 778]}}, "density_of_states": {"bin_width_cm-1": 50, "percent_of_modes": [6, 19, 12, 9, 5, 14, 10, 4, 3, 2, 3, 2, 0, 0, 3, 8, 1, 0]}, "mean_frequency_cm-1": 280, "mean_frequency_by_element_cm-1": {"Rb": 88, "U": 154, "O": 371}, "debye_temperature_of_the_mean_frequency_K": 537, "widest_gap_cm-1": 116, "branch_groups": [{"branches": 34, "range_cm-1": [0, 242], "kinetic_energy_percent": {"Rb": 35, "O": 35, "U": 30}}, {"branches": 24, "range_cm-1": [257, 612], "kinetic_energy_percent": {"O": 95}}, {"branches": 8, "range_cm-1": [728, 875], "kinetic_energy_percent": {"O": 93}}], "zero_point_energy_meV_per_atom": 52.1, "vibrational_free_energy_meV_per_atom": {"50 K": 51, "100 K": 48, "200 K": 32, "298 K": 7, "600 K": -109, "1000 K": -318}, "vibrational_entropy_J_per_K_mol_atoms": {"50 K": 4.0, "100 K": 10.2, "200 K": 20.5, "298 K": 28.3, "600 K": 43.9, "1000 K": 56.2}, "isochoric_heat_capacity_J_per_K_mol_atoms": {"50 K": 6.3, "100 K": 11.8, "200 K": 17.9, "298 K": 20.7, "600 K": 23.6, "1000 K": 24.4}, "isochoric_specific_heat_at_298_K_J_per_g_K": 0.3, "mean_on_site_force_constant_N_per_m": {"Rb": 46, "U": 667, "O": 173}, "rms_displacement_along_one_axis_at_298_K_Å": null, "rms_displacement_along_one_axis_at_0_K_Å": null, "rms_displacement_by_axis_at_298_K_Å": null}, "structure": {"cell": {"a": 7.382, "b": 8.045, "c": 6.99, "beta": 108.72}, "sites": [["Rb", "4e", 0.4932, 0.1195, 0.2268], ["U", "4e", 0.0067, 0.6217, 0.7776], ["O", "2a", 0, 0, 0], ["O", "4e", 0.0153, 0.6387, 0.1092], ["O", "4e", 0.2587, 0.1371, 0.8087], ["O", "4e", 0.2729, 0.6193, 0.8665]], "relaxed_in": "r²SCAN", "starting_structure": "a measured one from the Crystallography Open Database"}, "ground_state": {"method": "r²SCAN", "program": "dft", "energy_above_hull_meV_per_atom": 12, "magnetic_order": "none"}, "notes_on_the_results": {"notes": ["The zone's boundary is listed only where a wave doubles the cell. The softest mode there has 51% of its kinetic energy on U, 34% on O and 15% on Rb. O moves furthest.", "A mode at Γ or on the zone's boundary is too soft, beside the calculation's noise, to be sure of its frequency or that it's real, so the displacements are unsettled and may be far off, and the sums at 50 to 200 K are less sure than the rest.", "The remaining notes are on the crystal's structure and ground state.", "The crystal lies 12 meV per atom above another structure of this formula, one built by analogy with a form of Ba₂U₂O₇, in space group Imma."]}, "run_times": {"this_property": ["r²SCAN single point, 159 runs: from 12 s (22 atoms, 64 k-points) to 83 s (44 atoms, 32 k-points) on 16 vCPUs, summing to 78 min.", "r²SCAN DFPT permittivity and Born charges with their ground state (22 atoms, 40 k-points, 48-point k-mesh for the field's response in a reduced basis): 4.3 min on 16 vCPUs (AMD EPYC).", "phonopy, phonon spectrum and thermal properties from given force constants (22 atoms): 7 s on 4 vCPUs (AMD EPYC).", "phonopy, phonon density of states from given force constants (22 atoms): 3 s on 4 vCPUs (AMD EPYC).", "phonopy, phonon dispersion from given force constants (22 atoms): 2 s on 4 vCPUs (AMD EPYC).", "Together these used 22 vCPU-hours."]}}